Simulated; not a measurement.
{"reaction": "ZnF → Zn + F", "what": "Loss of F from zinc monofluoride as a radical, in the gas", "about": "Each species is calculated as one uncharged molecule in vacuum, in its lowest form found, whatever its form in a real solid, liquid or vapour. Molecules are chosen to fill series, and some have never been made.", "series": ["Loss of F from MF as a radical, in the gas", "Loss of X from ZnX as a radical, in the gas"], "method": {"program": "The DFT code, in Gaussian basis sets, with all electrons and scalar relativity (X2C).", "structures": "Shapes, conformers and spins were searched with the learned potential OrbMol-v2. The lowest few of each spin were then relaxed in PBE0-D3(BJ), which also gave the harmonic vibrations. That used x2c-TZVPPall on C and H, and the energies' basis on other atoms.", "energies": "Single points on those structures, each with a search for lower electronic states, in x2c-TZVPPall (quadruple zeta from K on) with added diffuse functions, and with no counterpoise correction. Open shells are unrestricted, and so is a singlet where that lowers it. Each species has the spin that is lowest in ωB97M-V, which is the main method. ωB97M(2) is a double hybrid.", "CCSD(T)": "On restricted Hartree–Fock orbitals, in x2c-TZVPPall, plus MP2's change on going to x2c-QZVPPall with added diffuse functions. Hf to Hg instead have cc-pwCVTZ-PP and cc-pwCVQZ-PP, with core potentials. The valence is correlated, with any shells just under it, and the rest is frozen. It isn't extrapolated to a complete basis.", "thermal_terms": "An ideal gas at 1 bar, of rigid rotors with PBE0-D3(BJ)'s unscaled harmonic vibrations. The entropy of modes under about 100 cm⁻¹ is damped by Grimme's formula. Only one conformer counts, so entropies and free energies of floppy molecules are rough. All the methods share these terms, and the spin–orbit shift.", "charges_and_bond_orders": "Intrinsic charges and spin populations come from the DFT code's own form of intrinsic atomic orbitals, and bond orders are Wiberg–Mayer indices in similar orbitals.", "spin_orbit_coupling": "Only degenerate radicals' first-order lowering is counted, from their PBE0 orbitals, or for a free atom from the DFT code's built-in PBE atom."}, "check_against_measurements": "On 36 measured main-group bond enthalpies (nearly all to H, halogens or alkyls, and none of them to Ga or In), ωB97M-V is off by a mean of 10 kJ/mol (3.1%), and passes the marks that were set beforehand. Its changes between like molecules are 18% off, and 40 of the 40 clear ones have the right sign. The other methods' mean errors are PBE0-D3(BJ) 4.7% on 39, r²SCAN-D4 5.4% on 39, ωB97M(2) 3.3%, CCSD(T) 3.3% on 38. Cases that the two ωB97M functionals were probably fitted to don't count for those.", "check_of_the_search": "Of 139 random reactions that were searched again, with 2.5 times the effort and other random starts, 0 of 263 species and 2 of 32 saddles came out over 4 kJ/mol lower. The largest fall in a barrier was 41 kJ/mol (13%). The reaction enthalpies moved by a mean of 0.1 kJ/mol (0.04%). That leaves out 1 whose repeat hadn't ended.", "products_less_reactants": {"enthalpy_at_298_K_kJ_per_mol": {"ωB97M-V": 283.9, "PBE0-D3(BJ)": 285.9, "r²SCAN-D4": 307.2, "ωB97M(2)": 287.0, "CCSD(T)": 282.9}, "agreement": "The 5 values agree on its sign. They span 24 kJ/mol, or 9% of ωB97M-V's.", "its_parts_kJ_per_mol": {"ωB97M-V electronic energy": 285.6, "spin–orbit shift": -1.7, "PBE0-D3(BJ) zero-point energy": -3.6, "heating to 298 K": 3.6}, "PBE0-D3(BJ)_entropy_at_298_K_J_per_mol_K": 87, "ωB97M-V_Gibbs_energy_at_1_bar_kJ_per_mol": {"298 K": 258, "500 K": 240, "700 K": 221}, "D3(BJ)_dispersion's_part_of_PBE0's_value_kJ_per_mol": 1.0}, "the_broken_bond_in_PBE0-D3(BJ)": {"ligand": "F", "distances_Å": {"Zn–F": 1.776}, "bond_order": 0.37, "relaxed_force_constant_N_per_m": 321, "ligand's_intrinsic_charge_e": -0.84, "ligand's_Bader_charge_e": -0.71, "electronic_energy_to_part_the_unrelaxed_fragments_kJ_per_mol": 287, "their_relaxation_afterwards_kJ_per_mol": {"the rest": 0, "the ligand": 0}}, "ceilings_on_the_rate": {"method": "A rough ceiling, as no path was searched: the equilibrium constant, times the rate at which the two products would rejoin if every collision of hard spheres 5 Å across did so, and at most kT/h. A barrier to rejoining, a change of spin or the need to line up makes the real rate lower, perhaps by powers of ten. It's the forward rate alone, in the high-pressure limit, so a small molecule at a reactor's pressure can be far slower, and a surface far faster. The rates aren't checked against measurements, and an error of 10 kJ/mol changes one 8-fold at 300 °C. The methods share their entropies, whose error can be tenfold too, and isn't in the spread.", "200 °C": {"log10_of_the_rate_per_s": {"ωB97M-V": -16.8, "PBE0-D3(BJ)": -17.0, "r²SCAN-D4": -19.3, "ωB97M(2)": -17.1, "CCSD(T)": -16.7}, "spread_across_methods_in_powers_of_ten": 2.7, "in_ωB97M-V": {"set_by": "the products' parting", "ΔH_kJ_per_mol": 285, "log10_of_the_prefactor_of_exp(−ΔH/RT)_per_s": 14.7}}, "300 °C": {"log10_of_the_rate_per_s": {"ωB97M-V": -11.3, "PBE0-D3(BJ)": -11.5, "r²SCAN-D4": -13.4, "ωB97M(2)": -11.6, "CCSD(T)": -11.2}, "spread_across_methods_in_powers_of_ten": 2.2, "in_ωB97M-V": {"set_by": "the products' parting", "ΔH_kJ_per_mol": 286, "log10_of_the_prefactor_of_exp(−ΔH/RT)_per_s": 14.8}}, "400 °C": {"log10_of_the_rate_per_s": {"ωB97M-V": -7.5, "PBE0-D3(BJ)": -7.6, "r²SCAN-D4": -9.3, "ωB97M(2)": -7.7, "CCSD(T)": -7.4}, "spread_across_methods_in_powers_of_ten": 1.9, "in_ωB97M-V": {"set_by": "the products' parting", "ΔH_kJ_per_mol": 287, "log10_of_the_prefactor_of_exp(−ΔH/RT)_per_s": 14.8}}}, "species": [{"species": "ZnF", "name": "zinc monofluoride", "formula": "FZn", "spin": "doublet", "⟨S²⟩_in_ωB97M-V": 0.752, "starts_relaxed": {"by the learned potential": 8, "by DFT, until clearly higher": 1}, "in_PBE0-D3(BJ)": {"bonds_to_the_centre": [{"ligand": "F", "count": 1, "distances_Å": {"Zn–F": 1.776}, "bond_order": 0.37, "relaxed_force_constant_N_per_m": 321, "ligand's_intrinsic_charge_e": -0.84}], "centre's_charge_e": {"intrinsic": 0.84, "Bader": 0.71}, "centre's_intrinsic_spin_population": 0.84, "dipole_moment_D": 2.98, "highest_filled_level_eV": -6.91, "orbital_gap_eV": 3.27, "zero_point_energy_kJ_per_mol": 3.6, "entropy_at_298_K_J_per_mol_K": 233, "strongest_harmonic_infrared_bands_[cm⁻¹,km/mol]": [[608, 75]], "atoms_Å": "Zn 0.000 0.000 0.000; F -0.025 0.589 1.675"}}, {"species": "Zn", "name": "zinc atom", "formula": "Zn", "spin": "singlet", "spins_tried": ["singlet", "triplet"], "in_PBE0-D3(BJ)": {"dipole_moment_D": 0.0, "highest_filled_level_eV": -6.69, "orbital_gap_eV": 6.14, "zero_point_energy_kJ_per_mol": 0.0, "entropy_at_298_K_J_per_mol_K": 161, "atoms_Å": "Zn 0.000 0.000 0.000"}}, {"species": "F", "name": "fluorine atom", "formula": "F", "smiles": "[F]", "spin": "doublet", "⟨S²⟩_in_ωB97M-V": 0.752}], "run_times": ["search over shapes, conformers and spins, with the learned potential OrbMol-v2 (2 atoms): 9 s on 4 vCPUs (AMD EPYC).", "PBE0-D3(BJ) relaxations and vibrations, in the DFT code, 3 runs (1 to 2 atoms): 4 to 23 s each on 4 vCPUs (AMD EPYC).", "single points in four functionals, with PBE0's charges and bond orders, in the DFT code, 3 runs (1 to 2 atoms): 3 to 18 s each on 4 vCPUs (AMD EPYC).", "CCSD(T) in a triple-zeta basis, and MP2 in a quadruple-zeta one, in the DFT code, 3 runs (1 to 2 atoms): 3 to 10 s each on 4 vCPUs (AMD EPYC).", "PBE0-D3(BJ) single points of the two unrelaxed fragments, in the DFT code (1 atoms): 6 s on 4 vCPUs (AMD EPYC)."]}